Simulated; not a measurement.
{"material": "amorphous SiO₂/largely crystalline HfO₂ with an oxide layer of 50% Ce and 50% Nb", "family": "dipole layers between amorphous silica and largely crystalline hafnia", "design": {"dopant": "Nb", "codopant": "Ce", "share": 50}, "added_cations_1e14_per_cm2": {"Ce": 3.63, "Nb": 3.63}, "method": "Learned potentials made this structure. NEP89 quenched the two films, and PET-MAD relaxed them, and then, with every mass set to 25 u, melted the middle of the stack at 5000 K, held it at 3200 K for 4.5 ps, cooled it to 1400 K in 9 ps and then to 100 K, and relaxed it. r²SCAN at 500 eV (PAW, Γ point, dipole correction) then relaxed it for up to 12 steps, towards 0.12 eV/Å. Atoms tagged 0 stayed where the potentials put them, and those tagged 2 moved as one body. The undoped stacks' and crystalline oxides' values were calculated beforehand in the DFT code, with the same PAW files. A threshold shift is the vacuum step of a blank, which is the same stack with a layer of HfO₂, less this stack's.", "check_against_measurements": "This method missed its check: for six elements, differences between mean shifts were 0.32 V off, where 0.25 was allowed and predicting no change gives 0.44. That supports a large change's direction, and not its size. The other quantities are unchecked. No measured shift was compared for Ce. No measured shift was compared for Nb.", "limits": "There is no silicon channel, gate metal or fixed charge, and the layer was put at the interface by hand. The potentials have no explicit long-range electrostatics. PET-MAD's energies favour large dipoles more than r²SCAN's do, so it probably exaggerates differences between layers. The slab's free faces can set its gap. The melt's height is fixed by an assumed volume for each oxide, which the added thickness mostly repeats.", "note": "This is one small glass. Its step scatters from glass to glass by 0.6 to 1.2 V, depending on the layer, so only the mean of many is a prediction. A state's shares are as the DFT code divides it among the atoms, and another division would give other shares.", "zero_of_the_shifts": "The blank only adds HfO₂ to HfO₂, which should shift nothing, yet its vacuum step lies 0.26 ± 0.05 V from that of the stack with no layer, for an unknown cause. So the zero of these shifts is unsure by about that much, and those from the blank were mostly more negative than the measured ones.", "threshold_shift_of_all_cells_V": {"mean": -0.477, "standard_error": 0.052, "cells": 123, "mean_from_the_stack_with_no_layer": -0.204}, "r2SCAN": {"vacuum_step_hafnia_less_silica_eV": 0.18, "slab_gap_eV": 1.247, "highest_filled_state_shares": {"O": 0.93, "Si": 0.0, "Hf": 0.04, "Nb": 0.01, "Ce": 0.03}, "lowest_empty_state_shares": {"O": 0.03, "Si": 0.0, "Hf": 0.0, "Nb": 0.0, "Ce": 0.97}, "threshold_shift_V": -2.042, "largest_force_left_eV_per_angstrom": 0.106, "dopants": {"Ce": {"effective_coordination_number": 4.97, "oxygen_bond_angstrom": 2.228, "share_of_its_oxygens_on_Si": 0.52, "share_of_its_oxygens_on_Hf": 0.33}, "Nb": {"effective_coordination_number": 4.97, "oxygen_bond_angstrom": 1.932, "share_of_its_oxygens_on_Si": 0.2, "share_of_its_oxygens_on_Hf": 0.55}}, "Si_O_Si_bridges": 41, "oxygens_on_one_Si": 13, "O_O_bonds": 0}, "structure_from_the_learned_potentials": {"cell_angstrom": [10.5, 10.5, 29.0], "elements": "O O O O Si O Si O O O O O Si O O Si Si Si O Si Si O O O Si O Si O O Si O O O Si O O O O O Si Si O O Si O O O O O Si Si O O O O O O Si Si O Si O O O Si Si O O Si O O Si O Hf Hf O O O O O O O O O O O O Hf O O Hf Hf O O O Hf Hf O O Hf O Hf Hf O Hf Hf Hf Hf O O Hf O Hf O O O O O O O O O O Hf O O O O Hf Hf Hf Hf O O O O Hf O Hf O O Hf O O Nb O O O Ce O Nb O O O O O Ce O O O O Ce O Nb O Nb O Ce O O", "tags": "01001111001000010100011011110001001000001110110010001011111100011010110121211222221112211222122211121112112111222212111121112122211212222221211111111111111111111111111111", "positions_angstrom": [[7.958, 3.794, 7.453], [6.277, 8.567, 9.771], [5.118, 6.359, 5.153], [9.864, 5.05, 5.902], [2.872, 9.699, 9.396], [0.748, 2.876, 9.516], [3.112, 3.685, 10.998], [3.006, 2.953, 15.089], [9.252, 0.925, 7.604], [0.346, 1.408, 5.471], [4.627, 3.865, 11.435], [6.62, 9.999, 7.467], [1.799, 3.466, 8.415], [5.679, 4.941, 7.242], [5.818, 0.955, 5.294], [0.468, 7.742, 11.939], [1.825, 1.175, 6.149], [3.966, 9.747, 12.131], [1.164, 7.209, 6.36], [4.845, 2.131, 5.845], [5.746, 4.946, 5.609], [6.392, 3.81, 9.529], [7.029, 4.26, 12.151], [1.703, 10.051, 6.154], [1.257, 1.668, 10.494], [5.117, 0.222, 11.538], [6.901, 7.372, 10.732], [5.853, 6.146, 10.833], [5.318, 7.782, 7.483], [0.31, 5.913, 6.934], [3.46, 8.271, 5.808], [2.574, 2.19, 11.28], [8.858, 8.914, 8.633], [5.643, 9.071, 8.416], [3.246, 9.039, 10.824], [2.117, 8.838, 8.233], [7.311, 4.863, 5.144], [4.976, 3.59, 5.093], [1.847, 2.175, 7.437], [2.095, 8.552, 6.635], [9.404, 7.464, 9.243], [1.963, 7.13, 12.236], [7.837, 0.544, 9.926], [9.296, 1.217, 5.975], [7.372, 8.239, 11.994], [3.064, 3.912, 9.343], [4.357, 10.012, 8.734], [9.771, 6.56, 7.959], [8.15, 6.734, 9.921], [6.4, 3.652, 7.926], [5.002, 7.804, 5.883], [8.697, 2.614, 5.399], [0.073, 7.636, 10.338], [8.28, 0.032, 5.425], [9.998, 6.902, 12.945], [2.024, 2.315, 18.212], [2.214, 4.639, 11.938], [8.427, 10.452, 8.619], [7.429, 3.24, 13.348], [1.322, 5.645, 14.371], [6.719, 10.214, 5.83], [3.318, 1.574, 5.571], [5.481, 2.404, 7.355], [10.499, 1.407, 11.429], [9.875, 1.692, 12.896], [8.514, 4.124, 5.956], [1.8, 0.39, 9.645], [6.064, 8.851, 5.205], [6.007, 4.524, 10.952], [4.849, 8.784, 13.177], [1.253, 4.799, 7.666], [2.344, 5.799, 13.073], [6.139, 2.354, 22.084], [8.561, 9.342, 19.692], [7.604, 2.352, 23.476], [9.986, 9.388, 18.274], [7.36, 4.143, 20.073], [0.886, 5.855, 22.087], [0.886, 9.359, 22.083], [0.889, 2.358, 22.093], [8.862, 9.368, 21.886], [3.65, 7.608, 23.842], [2.24, 4.037, 20.076], [4.374, 5.884, 18.239], [4.76, 7.6, 20.18], [6.456, 4.1, 23.906], [3.613, 9.369, 21.887], [0.769, 0.629, 18.556], [1.048, 0.84, 16.353], [3.648, 4.106, 23.853], [5.026, 7.603, 22.377], [7.608, 5.852, 23.475], [0.646, 1.806, 13.929], [1.211, 7.607, 23.895], [8.864, 2.356, 21.894], [5.02, 0.605, 22.376], [5.819, 4.186, 18.492], [4.661, 9.383, 18.261], [9.984, 0.573, 20.238], [10.27, 0.608, 22.378], [7.494, 0.743, 19.68], [8.425, 4.309, 16.485], [5.958, 0.45, 18.378], [6.461, 7.603, 23.902], [3.197, 5.904, 19.878], [5.91, 7.609, 18.404], [7.609, 9.356, 23.472], [3.407, 2.319, 19.774], [2.218, 0.599, 20.018], [10.03, 2.319, 18.365], [2.358, 5.855, 23.472], [6.136, 9.354, 22.087], [2.357, 2.356, 23.481], [8.896, 4.107, 23.85], [2.567, 8.232, 15.074], [1.204, 0.605, 23.905], [9.972, 4.114, 20.302], [4.707, 4.121, 20.218], [6.396, 0.976, 16.476], [7.213, 3.75, 14.874], [8.895, 0.604, 23.851], [5.074, 4.156, 16.458], [9.535, 5.141, 18.056], [8.502, 5.787, 19.717], [6.453, 0.605, 23.901], [9.957, 3.338, 15.771], [3.646, 0.608, 23.849], [1.208, 4.109, 23.907], [10.273, 7.608, 22.374], [8.581, 2.476, 19.74], [3.378, 9.394, 19.802], [10.272, 4.104, 22.381], [9.99, 7.516, 20.021], [8.863, 5.858, 21.89], [8.9, 7.609, 23.843], [3.616, 5.852, 21.89], [2.357, 9.359, 23.471], [3.613, 2.36, 21.895], [5.02, 4.101, 22.381], [1.543, 5.962, 18.681], [6.137, 5.851, 22.09], [0.788, 4.034, 18.64], [2.205, 7.745, 20.075], [6.497, 1.889, 13.331], [0.811, 7.819, 18.486], [4.853, 2.281, 18.306], [3.758, 5.78, 13.876], [7.161, 9.243, 18.164], [5.208, 2.133, 15.401], [4.766, 0.582, 20.238], [10.268, 6.874, 14.894], [0.59, 7.193, 16.747], [4.17, 0.016, 15.534], [0.528, 9.276, 12.377], [8.756, 6.07, 15.465], [8.916, 0.424, 13.196], [1.178, 9.978, 14.293], [1.613, 4.298, 16.72], [7.023, 5.837, 18.041], [1.961, 9.334, 18.193], [10.087, 8.715, 14.935], [3.383, 5.355, 15.965], [7.484, 3.091, 17.843], [4.31, 8.768, 15.062], [5.194, 7.64, 16.268], [1.227, 2.602, 15.717], [9.003, 3.028, 12.998], [7.123, 10.404, 12.081], [2.882, 10.436, 13.092], [7.454, 7.546, 19.909]]}, "structure_after_r2SCAN": {"cell_angstrom": [10.5, 10.5, 29.0], "elements": "O O O O Si O Si O O O O O Si O O Si Si Si O Si Si O O O Si O Si O O Si O O O Si O O O O O Si Si O O Si O O O O O Si Si O O O O O O Si Si O Si O O O Si Si O O Si O O Si O Hf Hf O O O O O O O O O O O O Hf O O Hf Hf O O O Hf Hf O O Hf O Hf Hf O Hf Hf Hf Hf O O Hf O Hf O O O O O O O O O O Hf O O O O Hf Hf Hf Hf O O O O Hf O Hf O O Hf O O Nb O O O Ce O Nb O O O O O Ce O O O O Ce O Nb O Nb O Ce O O", "tags": "01001111001000010100011011110001001000001110110010001011111100011010110121211222221112211222122211121112112111222212111121112122211212222221211111111111111111111111111111", "positions_angstrom": [[7.958, 3.794, 7.453], [6.294, 8.588, 9.767], [5.118, 6.359, 5.153], [9.864, 5.05, 5.902], [2.872, 9.678, 9.395], [0.772, 2.872, 9.532], [3.115, 3.666, 10.939], [2.937, 2.631, 15.031], [9.252, 0.925, 7.604], [0.346, 1.408, 5.471], [4.615, 3.866, 11.422], [6.62, 9.999, 7.467], [1.799, 3.466, 8.415], [5.679, 4.941, 7.242], [5.818, 0.955, 5.294], [0.358, 7.578, 11.85], [1.825, 1.175, 6.149], [3.827, 9.505, 12.188], [1.164, 7.209, 6.36], [4.845, 2.131, 5.845], [5.746, 4.946, 5.609], [6.378, 3.797, 9.522], [7.034, 4.317, 12.091], [1.703, 10.051, 6.154], [1.285, 1.65, 10.496], [5.076, -0.048, 11.757], [6.855, 7.364, 10.727], [5.787, 6.154, 10.759], [5.318, 7.782, 7.483], [0.31, 5.913, 6.934], [3.46, 8.271, 5.808], [2.61, 2.168, 11.27], [8.858, 8.914, 8.633], [5.643, 9.071, 8.416], [3.199, 8.929, 10.775], [2.117, 8.838, 8.233], [7.311, 4.863, 5.144], [4.976, 3.59, 5.093], [1.847, 2.175, 7.437], [2.095, 8.552, 6.635], [9.376, 7.443, 9.225], [1.88, 7.114, 12.24], [7.824, 0.559, 9.9], [9.296, 1.217, 5.975], [7.277, 8.194, 12.024], [3.109, 3.864, 9.286], [4.357, 10.012, 8.734], [9.771, 6.56, 7.959], [8.111, 6.747, 9.914], [6.4, 3.652, 7.926], [5.002, 7.804, 5.883], [8.697, 2.614, 5.399], [0.112, 7.49, 10.232], [8.28, 0.032, 5.425], [9.911, 6.625, 12.75], [1.662, 1.955, 17.814], [2.134, 4.646, 11.745], [8.427, 10.449, 8.612], [7.425, 3.178, 13.167], [1.229, 5.438, 14.242], [6.719, 10.214, 5.83], [3.318, 1.574, 5.571], [5.481, 2.404, 7.355], [10.525, 1.354, 11.418], [9.895, 1.701, 12.874], [8.514, 4.124, 5.956], [1.821, 0.386, 9.63], [6.064, 8.851, 5.205], [5.975, 4.544, 10.917], [4.534, 8.391, 13.18], [1.253, 4.799, 7.666], [2.238, 5.712, 12.971], [5.717, 1.989, 21.866], [8.165, 9.003, 19.484], [7.182, 1.986, 23.259], [9.59, 9.009, 18.05], [6.96, 3.792, 19.896], [0.464, 5.489, 21.869], [0.464, 8.994, 21.866], [0.467, 1.992, 21.876], [8.44, 9.002, 21.668], [3.228, 7.243, 23.625], [1.841, 3.61, 19.793], [4.017, 5.495, 18.061], [4.34, 7.226, 19.98], [6.034, 3.735, 23.688], [3.191, 9.003, 21.669], [0.349, 0.239, 18.311], [0.708, 0.474, 16.151], [3.226, 3.741, 23.636], [4.604, 7.237, 22.159], [7.186, 5.486, 23.258], [0.638, 1.77, 13.907], [0.789, 7.242, 23.678], [8.442, 1.99, 21.676], [4.598, 0.239, 22.158], [5.517, 3.83, 18.316], [4.274, 8.996, 18.052], [9.556, 0.163, 20.02], [9.848, 0.242, 22.161], [7.074, 0.4, 19.411], [8.231, 4.049, 16.355], [5.582, 0.066, 18.092], [6.039, 7.237, 23.684], [2.795, 5.521, 19.682], [5.532, 7.248, 18.261], [7.187, 8.991, 23.255], [3.056, 1.965, 19.518], [1.812, 0.306, 19.736], [9.686, 1.95, 18.249], [1.936, 5.489, 23.255], [5.714, 8.988, 21.869], [1.935, 1.99, 23.263], [8.474, 3.741, 23.632], [2.2, 8.132, 15.025], [0.782, 0.239, 23.687], [9.57, 3.776, 20.076], [4.307, 3.736, 19.995], [6.333, 0.749, 16.301], [7.111, 3.482, 14.715], [8.473, 0.239, 23.633], [4.994, 3.882, 16.238], [9.204, 4.95, 17.906], [8.105, 5.464, 19.561], [6.031, 0.239, 23.684], [9.958, 3.172, 15.94], [3.224, 0.242, 23.632], [0.786, 3.743, 23.69], [9.851, 7.242, 22.156], [8.194, 2.117, 19.553], [2.979, 9.066, 19.584], [9.85, 3.739, 22.164], [9.575, 7.196, 19.848], [8.441, 5.492, 21.672], [8.478, 7.243, 23.625], [3.194, 5.487, 21.672], [1.935, 8.994, 23.253], [3.191, 1.994, 21.677], [4.598, 3.736, 22.163], [1.072, 5.618, 18.64], [5.715, 5.485, 21.873], [0.376, 3.714, 18.388], [1.816, 7.411, 19.874], [6.541, 1.82, 12.975], [0.431, 7.462, 18.339], [4.526, 1.937, 18.024], [3.666, 5.646, 13.729], [6.775, 8.865, 17.93], [5.143, 1.897, 15.221], [4.366, 0.237, 19.986], [10.084, 6.589, 14.743], [0.354, 6.834, 16.573], [4.137, -0.228, 15.56], [0.22, 9.122, 12.22], [8.564, 5.741, 15.23], [8.966, 0.43, 13.244], [0.789, 9.82, 14.161], [1.647, 4.095, 16.682], [6.674, 5.515, 17.883], [1.575, 8.98, 18.001], [9.774, 8.397, 14.753], [3.306, 5.161, 15.811], [7.234, 2.827, 17.655], [3.972, 8.533, 15.017], [4.75, 7.206, 16.118], [1.229, 2.336, 15.775], [9.018, 3.037, 12.876], [7.159, 10.372, 12.036], [2.707, 10.2, 13.1], [7.037, 7.221, 19.757]]}, "run_times": ["melt and quench of 2 cells with the learned potential PET-MAD, 64 runs (170 atoms): 2,594 to 6,460 s each on 4 vCPUs (AMD EPYC, Intel Xeon).", "r²SCAN relaxation, 128 runs (170 atoms): 470 to 13,228 s each on 16 vCPUs (AMD EPYC, Intel Xeon).", "HSE06 single point, 4 runs (170 atoms): 803 to 1,091 s each on 16 vCPUs (AMD EPYC)."]}